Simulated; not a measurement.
{"formula": "Ni9InSb2", "space_group": "P4/mmm", "property": "relaxed structure and formation energy", "method": {"name": "r²SCAN", "program": "dft", "known_error": "On alloys and other crystals with few anions or none in our tests, it missed measured formation enthalpies by 0.05 eV per atom and volumes by 1.5% on average. Its competing phases and elements may have used any of our builds. Put on one zero, their energies agreed within 0.13 meV per atom in nine of ten, but about one magnetic run in fifty ended in another state."}, "notes": ["A learned potential took the relaxation's first steps, and DFT finished it. No distortion of lower symmetry was looked for, except any that an order of spins or orbitals brings, so the crystal may be unstable against one.", "The values with spin–orbit coupling rest on a further run, with no atom moved. All the others leave it out.", "The hull is built from a list of measured and predicted phases of these elements, in the same method. Most of those were relaxed by a learned potential and then loosely by DFT, which in a few left the potential's cell as it was.", "In our tests the cohesive energies of 22 transition metals missed by 0.4 eV per atom on average, and a compound carries its elements' errors in proportion.", "The states at the Fermi level are averaged over about 0.1 eV.", "A label such as Ni1 counts that element's sites, in the structure's order.", "Our list of phases has no other structure of this formula, so none was compared."], "structure": {"cell": {"a": 3.691, "c": 11.059}, "sites": [["Ni", "1a", 0, 0, 0], ["Ni", "2e", 0, 0.5, 0.5], ["Ni", "2g", 0, 0, 0.3372], ["Ni", "4i", 0, 0.5, 0.1696], ["In", "1c", 0.5, 0.5, 0], ["Sb", "2h", 0.5, 0.5, 0.331]], "relaxed_in": "r²SCAN", "before_relaxation": {"source": "a calculated one from the Alexandria database", "space_group": "P4/mmm", "cell": {"a": 3.734, "c": 11.188}, "sites": [["Ni", "1a", 0, 0, 0], ["Ni", "2e", 0, 0.5, 0.5], ["Ni", "2g", 0, 0, 0.3371], ["Ni", "4i", 0, 0.5, 0.1697], ["In", "1c", 0.5, 0.5, 0], ["Sb", "2h", 0.5, 0.5, 0.3312]]}}, "values": {"formation_energy_eV_per_atom": -0.098, "energy_above_hull_meV_per_atom": 31, "cohesive_energy_eV_per_atom": 4.21, "band_gap_eV": 0.0, "states_at_fermi_level_per_eV_per_atom": 0.36, "unenhanced_sommerfeld_coefficient_mJ_per_K2_per_mol_of_atoms": 0.84, "density_g_per_cm3": 9.77, "volume_Å3_per_atom": 12.55, "magnetic_order": "none", "formation_energy_with_spin_orbit_eV_per_atom": -0.096, "band_gap_with_spin_orbit_eV": 0.0, "states_at_fermi_level_with_spin_orbit_per_eV_per_atom": 0.36, "dimensions_of_bonding": 3, "is_polar": false, "nearest_neighbours_Å": {"Ni–Sb": 2.57, "Ni–Ni": 2.58, "Ni–In": 2.61}, "neighbours": {"Ni1": "4 In at 2.61 Å and 8 Ni at 2.63 Å [cuboctahedron]", "Ni2": "8 Ni (4 at 2.58 and 4 at 2.61 Å) and 4 Sb at 2.63 Å [cuboctahedron]", "Ni3": "8 Ni (4 at 2.58 and 4 at 2.62 Å) and 4 Sb at 2.61 Å [cuboctahedron]", "Ni4": "2 Sb at 2.57 Å, 8 Ni (4 at 2.61, 2 at 2.62 and 2 at 2.63 Å) and 2 In at 2.63 Å [cuboctahedron]", "In": "12 Ni (4 at 2.61 and 8 at 2.63 Å) [cuboctahedron]", "Sb": "12 Ni (4 at 2.57, 4 at 2.61 and 4 at 2.63 Å) [cuboctahedron]"}, "shortest_distances_of_other_pairs_Å": {"In–Sb": 3.66, "In–In": 3.69, "Sb–Sb": 3.69}, "lowest_mixture_of_other_formulas": [{"formula": "Ni12In3Sb7", "space_group": "P1", "share_of_atoms": 0.516, "formation_energy_eV_per_atom": -0.235, "structure_is_from": "our own calculations"}, {"formula": "Ni", "share_of_atoms": 0.453}, {"formula": "Ni6In5Sb", "space_group": "P-6m2", "share_of_atoms": 0.031, "formation_energy_eV_per_atom": -0.24, "structure_is_from": "our own calculations"}], "energy_above_that_mixture_meV_per_atom": 31}, "notes_on_the_results": {"notes": ["The formation energy is relative to ferromagnetic fcc Ni, tetragonal In and rhombohedral Sb.", "The relaxed crystal is itself among the listed phases, one from Alexandria.", "No lower state came from starting with parallel or opposed spins."]}, "run_times": {"relaxation_and_ground_state": ["The learned potential PET-OMat, first guess at the structure, which DFT may not use (12 atoms): 11 s on 4 vCPUs (AMD EPYC).", "r²SCAN single point, 12 runs (12 atoms): from 10 s (196 k-points, light settings) to 41 s (196 k-points, spin-polarised, light settings) on 4 vCPUs (AMD EPYC), summing to 4.3 min.", "r²SCAN relaxation (12 atoms, 256 k-points, 5 steps): 12 s on 16 vCPUs (AMD EPYC).", "r²SCAN single point with band energies (12 atoms, 288 k-points, bands at 149 k-points): 13 s on 16 vCPUs (AMD EPYC).", "r²SCAN single point with density of states (12 atoms, 128 k-points, 1,024-point k-mesh for the density of states): 25 s on 4 vCPUs (AMD EPYC).", "r²SCAN+SOC single point with density of states (12 atoms, 128 k-points, 1,024-point k-mesh for the density of states): 31 s on 16 vCPUs (AMD EPYC).", "Together these used 34 vCPU-minutes."]}}